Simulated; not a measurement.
{"formula": "Sr2Bi2O5", "space_group": "Ima2", "property": "relaxed structure and formation energy", "method": {"name": "r²SCAN", "program": "dft", "known_error": "On oxides and halides in our tests, it missed measured formation enthalpies by 0.07 eV per atom and volumes by 1% on average. Its competing phases and elements may have used any of our builds. Put on one zero, their energies agreed within 0.13 meV per atom in nine of ten, but about one magnetic run in fifty ended in another state."}, "notes": ["A learned potential took the relaxation's first steps, and DFT finished it. No distortion of lower symmetry was looked for, except any that an order of spins or orbitals brings, so the crystal may be unstable against one.", "The values with spin–orbit coupling rest on a further run, with no atom moved. All the others leave it out. In our tests on four compounds of Pb, formation energies lay 0.12 eV per atom below measured enthalpies on average without the coupling, and 0.03 below with it.", "The hull is built from a list of measured and predicted phases of these elements, in the same method. Most of those were relaxed by a learned potential and then loosely by DFT, which in a few left the potential's cell as it was.", "Without spin–orbit coupling, which lowers free atoms of Tl, Pb, Bi and Po, the cohesive energy is too high.", "A label such as Bi1 counts that element's sites, in the structure's order.", "The formation energy is relative to fcc Sr (ferromagnetic in r²SCAN, unlike the real metal; the moments lower that metal by about 8 meV per Sr atom), rhombohedral Bi and O₂ molecules.", "With spin–orbit coupling a gap in r²SCAN is usually too narrow, so it needn't be nearer the real one than the gap without."], "values": {"formation_energy_eV_per_atom": -2.009, "energy_above_hull_meV_per_atom": 121, "cohesive_energy_eV_per_atom": 4.49, "band_gap_eV": 2.16, "gap_is_direct": false, "least_direct_gap_eV": 2.3, "density_g_per_cm3": 6.95, "volume_Å3_per_atom": 17.86, "magnetic_order": "none", "formation_energy_with_spin_orbit_eV_per_atom": -1.922, "band_gap_with_spin_orbit_eV": 1.66, "least_direct_gap_with_spin_orbit_eV": 1.66, "dimensions_of_bonding": 3, "is_polar": true, "nearest_neighbours_Å": {"Bi–O": 2.07, "Sr–O": 2.42}, "neighbours": {"Sr": "5 O at 2.42 to 2.58 Å [distorted SrO₅ square pyramid]", "Bi1": "6 O (2 at 2.15, 2 at 2.54 and 2 at 2.61 Å, the nearest two 89° apart)", "Bi2": "4 O (1 at 2.07, 2 at 2.13 and 1 at 2.86 Å) [BiO₃ trigonal pyramid]", "O1": "2 Bi at 2.07 and 2.86 Å and 2 Sr at 2.42 Å", "O2": "2 Bi at 2.15 and 2.61 Å and 2 Sr at 2.49 and 2.57 Å", "O3": "2 Bi at 2.13 and 2.54 Å and 2 Sr at 2.57 and 2.58 Å"}, "shortest_distances_of_other_pairs_Å": {"Sr–Bi": 3.57, "Sr–Sr": 3.8, "Bi–Bi": 3.96}, "lowest_mixture_of_other_formulas": [{"formula": "SrBi2O4", "space_group": "C2/m", "share_of_atoms": 0.778, "formation_energy_eV_per_atom": -1.855, "structure_is_from": "the Materials Project"}, {"formula": "SrO", "space_group": "Fm-3m", "share_of_atoms": 0.222, "formation_energy_eV_per_atom": -2.976, "structure_is_from": "the Materials Project"}], "energy_above_that_mixture_meV_per_atom": 95}, "measured": ["Measured on Sr2Bi2O5 (phase not stated): density 6.628 g/cm³ (from XRD lattice parameters)."], "structure": {"cell": {"a": 15.73, "b": 6.331, "c": 6.457}, "sites": [["Sr", "8c", 0.1205, 0.0137, 0], ["Bi", "4a", 0, 0, 0.4674], ["Bi", "4b", 0.25, 0.5129, 0.0379], ["O", "4b", 0.25, 0.2064, 0.9247], ["O", "8c", 0.0456, 0.2093, 0.7039], ["O", "8c", 0.146, 0.6363, 0.8644]], "relaxed_in": "r²SCAN", "before_relaxation": {"source": "a calculated one from the Alexandria database", "space_group": "Ima2", "cell": {"a": 15.992, "b": 6.332, "c": 6.514}, "sites": [["Sr", "8c", 0.1182, 0.01, 0], ["Bi", "4a", 0, 0, 0.4664], ["Bi", "4b", 0.25, 0.5047, 0.0359], ["O", "4b", 0.25, 0.1908, 0.921], ["O", "8c", 0.0415, 0.2235, 0.7135], ["O", "8c", 0.1446, 0.6329, 0.8665]]}}, "notes_on_the_results": {"notes": ["Through its 5 O, Sr shares edges with 2 Bi, and corners with 5 Sr (Sr–O–Sr 114 to 129°) and 6 Bi. Through its 6 O, Bi1 shares edges with 4 Sr, and corners with 4 Sr and 6 Bi (Bi–O–Bi 116 to 144°). Through its 4 O, Bi2 shares corners with 8 Sr and 4 Bi (Bi–O–Bi 116 to 140°).", "The crystal lies 121 meV per atom above another structure of this formula, one from the Materials Project in space group Pnma. That structure has a formation energy of −2.130 eV per atom and 19.0 Å³ per atom, and is listed with 36 atoms in its primitive cell. On its own mesh of k-points, that structure's gap is 2.7 eV in r²SCAN. The Materials Project or the COD lists a sample in that space group.", "No moments survive from a start with parallel spins.", "The band gap is indirect, from Γ to the zone-boundary point k = (0, 0.5, 0.5). The least direct gap lies at Γ. Here k is in the reciprocal axes of the conventional cell.", "Without spin–orbit coupling, a wide gap in r²SCAN of an oxide of Bi is typically within about 10% of the measured edge of absorption."]}, "run_times": {"relaxation_and_ground_state": ["The learned potential PET-MAD, first guess at the structure, which DFT may not use (18 atoms): 16 s on 4 vCPUs (Intel Xeon).", "r²SCAN single point, 3 runs (18 atoms): from 8 s (24 k-points) to 31 s (32 k-points, spin-polarised) on 4 vCPUs (AMD EPYC), summing to 59 s.", "r²SCAN relaxation (18 atoms, 32 k-points, 7 steps): 32 s on 4 vCPUs (AMD EPYC).", "r²SCAN single point with band energies (18 atoms, 32 k-points, bands at 48 k-points): 11 s on 16 vCPUs (AMD EPYC).", "r²SCAN single point with band energies, 2 runs (18 atoms, 32 k-points): 18 s (bands at 15 k-points) and 19 s (bands at 19 k-points) on 4 vCPUs (AMD EPYC).", "r²SCAN+SOC single point with band energies, 2 runs (18 atoms, 24 k-points): 16 s (bands at 8 k-points) and 28 s (with a search for the band edges over many further k-points) on 16 vCPUs (AMD EPYC).", "Together these used 24 vCPU-minutes."]}}